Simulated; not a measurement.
{"formula": "Ta3O6N", "space_group": "Cm", "property": "point defect", "of": {"defect": "O vacancy", "site": ["O", "2a", 0.9689, 0, 0.5671]}, "method": {"name": "r²SCAN supercell at one k-point, searched from several starting structures in PBEsol, corrected for its size, and set against HSE06's band edges", "program": "VASP 6.6.1, with our DFT code for the band edges and the permittivity, and pydefect 0.10.1 for the correction", "known_error": "Seven anion vacancies' levels were 0.6 eV from measured ones on average; formation energies were 0.5 eV off for Schottky and Frenkel pairs, nearly all in halides, and a like calculation of neutral oxygen vacancies was 0.8 eV off."}, "notes": ["In such a compound of Ta, HSE06's gap may be too wide as well as too narrow, and the levels' depths err with it. The edges' error also passes into the formation energies of charged states, and of those with a shallow or localised carrier.", "The remaining notes are on the crystal's structure and ground state.", "The gap in r²SCAN is typically 20 to 30% too narrow, by our tests."], "caution": "Some of these results are doubtful; see the notes after them.", "structure": {"cell": {"a": 20.724, "b": 3.855, "c": 11.924, "beta": 120}, "sites": [["Ta", "2a", 0, 0, 0], ["Ta", "2a", 0.0238, 0, 0.7457], ["Ta", "2a", 0.1027, 0, 0.3717], ["Ta", "2a", 0.2098, 0, 0.7411], ["Ta", "2a", 0.6284, 0, 0.0036], ["Ta", "2a", 0.7354, 0, 0.3705], ["Ta", "2a", 0.8113, 0, 0.0002], ["Ta", "2a", 0.8391, 0, 0.7391], ["Ta", "2a", 0.9199, 0, 0.373], ["O", "2a", 0.0184, 0, 0.3846], ["O", "2a", 0.0474, 0, 0.1844], ["O", "2a", 0.1269, 0, 0.7587], ["O", "2a", 0.1661, 0, 0.5629], ["O", "2a", 0.2104, 0, 0.37], ["O", "2a", 0.2946, 0, 0.9596], ["O", "2a", 0.3216, 0, 0.7477], ["O", "2a", 0.4187, 0, 0.3721], ["O", "2a", 0.5175, 0, 0.0019], ["O", "2a", 0.5477, 0, 0.7915], ["O", "2a", 0.6287, 0, 0.3742], ["O", "2a", 0.6715, 0, 0.1816], ["O", "2a", 0.7153, 0, 0.9959], ["O", "2a", 0.7904, 0, 0.559], ["O", "2a", 0.8199, 0, 0.3586], ["O", "2a", 0.8718, 0, 0.1776], ["O", "2a", 0.8957, 0, 0.9591], ["O", "2a", 0.9689, 0, 0.5671], ["N", "2a", 0.0923, 0, 0.969], ["N", "2a", 0.7481, 0, 0.7832], ["N", "2a", 0.9438, 0, 0.7915]], "relaxed_in": "r²SCAN", "starting_structure": "a calculated one from the Materials Project"}, "values": {"host_band_gap_eV": 3.33, "stable_charges": [2, 1, 0], "further_charges_may_be_stable": true, "transition_levels": [{"charges": "+2/+1", "above_valence_band_eV": 3.31, "below_conduction_band_eV": 0.01, "kind": "shallow donor"}, {"charges": "+1/0", "above_valence_band_eV": 3.32, "below_conduction_band_eV": 0.0, "kind": "shallow donor"}], "formation_energy_with_fermi_level_at_valence_band_top_eV": {"+2": -4.19, "+1": -0.88, "0": 2.44}, "formation_energy_with_fermi_level_in_mid_gap_eV": -0.86, "growth_for_these_energies": {"favours_the_defect": "most", "chemical_potentials_from_elements_at_0_K_eV": {"O": -3.82}, "in_equilibrium_with": ["the phases into which the crystal would decompose, in its place", "solid TaON from the Materials Project", "solid TaN from the Materials Project"]}, "opposite_growth": {"chemical_potentials_from_elements_at_0_K_eV": {"O": -3.54}, "in_equilibrium_with": ["the phases into which the crystal would decompose, in its place", "N₂ gas at 1000 K and 1 bar", "solid Ta₂O₅ (structure by analogy)", "solid TaON from the Materials Project"], "adds_to_formation_energy_eV": 0.28}}, "ground_state": {"method": "r²SCAN", "program": "our DFT code", "energy_above_hull_meV_per_atom": 9, "magnetic_order": "none"}, "notes_on_the_results": {"notes": ["By its imaginary polar vibration the perfect crystal would distort at 0 K, and these numbers are for the undistorted form.", "Charges from +2 to 0 were calculated, in a supercell of 90 atoms whose images lie 11.6 Å apart. There, at one mean-value k-point, away from Γ, VASP relaxed seven defect structures with PBEsol, and then, with r²SCAN, the best at each charge that the defect held. A relaxation stops, often at its first step in the second functional, once it is predicted to gain under 4 meV more in the first or 8 meV in the second, and that gain is counted. One that runs out of steps may have up to 50 meV left. The size correction (after Kumagai and Oba) uses a static permittivity taken as 28 to 167 by axis. In our DFT code's perturbation theory with r²SCAN a polar vibration is imaginary, at 35i cm⁻¹, so the crystal has no static permittivity of its own, and that vibration is taken as real and very soft. Of three sites it is on the one that is lowest at a charge of +2, by 0.33 and 1.25 eV in PBEsol. Its other charges were started only there, and on another site its levels may differ. Of the 18 sites that O has, only three were calculated.", "Aligned by the mean electrostatic potential, HSE06's valence-band top lies 0.57 eV below r²SCAN's, and its conduction-band bottom 0.26 eV above r²SCAN's, whose gap is 2.50 eV with the supercell's settings. These values leave out spin–orbit coupling, which narrows the ground state's gap by 0.02 eV. Unless it is said below, a deep level stays put while those edges move, so its depth changes by that edge's shift.", "The level (+2/+1) is shallow: no deeper state of its electron was found by a search that began in PBEsol, and a hydrogen-like model with a calculated band mass of 0.85 free-electron masses binds it by roughly 0.014 eV. The level (+1/0) is shallow: no deeper state of its electron was found by a search that began in PBEsol, and a hydrogen-like model with a calculated band mass of 0.85 free-electron masses binds it by under 0.01 eV.", "At a charge of +2, its 2 nearest Ta (at first 1.85 to 2.01 Å away) move about 0.35 Å outwards.", "These energies put the crystal 9 meV per atom above its competing phases of other formulas, which is within the functional's error, so it is taken as level with them, which narrows the chemical potentials' range or fixes them.", "No run was made at a negative charge, since the search stops where PBEsol shows no level of the defect's own for more electrons, so such a state isn't ruled out.", "N₂ and O₂ are taken as no richer than at 1000 K and 1 bar, and all else is at 0 K. With the Fermi level less than 2.09 eV above the valence-band top its energy is below zero, so it would form until it had pushed the Fermi level back."]}, "run_times": {"this_property": ["Our DFT code, r²SCAN single point (30 atoms, 24 k-points): 28 s on 4 vCPUs (AMD EPYC).", "Our DFT code, HSE06 single point (30 atoms, 24 k-points): 4.0 min on 16 vCPUs (AMD EPYC).", "Our DFT code, r²SCAN single point with band energies (30 atoms, 48 k-points, bands at 4 k-points): 46 s on 4 vCPUs (Intel Xeon 6975P-C).", "Our DFT code, r²SCAN DFPT Γ-point phonons, permittivity and Born charges with their ground state (30 atoms, 40 k-points, further k-points of its own for the field's response): 3.5 min on 16 vCPUs (AMD EPYC).", "Our DFT code, r²SCAN DFPT Γ-point phonons with their ground state (30 atoms, 144 k-points): 22 min on 16 vCPUs (AMD EPYC).", "pydefect, finite-size charge corrections, 10 runs: 2 to 4 s each on 4 vCPUs (AMD EPYC), summing to 30 s.", "Its runs, timed or not, include those on the perfect crystal, and any on an element, but not those behind its hull of competing phases."]}}